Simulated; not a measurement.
{"title": "The residual resistivity of W (bcc) with Ir on sites of W, 3.0 for each 100 of all its sites", "composition, at.%": {"W": 97.0, "Ir": 3.0}, "the perfect crystal": "W (bcc), Im-3m (229)", "series": ["The residual resistivity of W (bcc) with Ir on sites of W", "The residual resistivity of W (bcc) with defects, about 3 for each 100 of all the crystal's sites", "The residual resistivity of metals with Ir on sites of the host, about 3 for each 100 of all the crystal's sites"], "method": "The Kubo–Greenwood formula, summed by our own script on the levels and velocities of plane-wave PAW DFT in VASP 6.6.1, in r²SCAN, PBEsol and LDA, all on structures that PBEsol relaxed at 400 eV on 2×2×2 k-points. Each method has one self-consistent run on each cell, on 8 other inequivalent k-points, at 400 eV, with a Gaussian smearing of 0.1 eV and the PBE PAW datasets W and Ir. The runs have no spin, and no moments were tried. A periodic cell conducts perfectly by itself, so each one's conductivity, as a mean over directions, was summed with an added scattering rate η of 0.1 to 0.5 eV (a Lorentzian's half width), and fitted to 1/(ρ + aη) + cη. The result is the cells' mean ρ, and the extrapolation is our own. The atoms are at rest, so it leaves out phonons, as well as grain boundaries, surfaces, spin–orbit coupling and localisation beyond the cell.", "structures found by": "Three supercells of different shapes each had 200 W sites. In each, 6 random W atoms were replaced by Ir. Each cell was shaken and relaxed on the learned potential PET-MAD, and PBEsol then relaxed its atoms and its cell. The disorder is frozen in, and wasn't annealed. We didn't calculate whether the crystal would hold so much, or would hold it in this form, so a real film may instead have other defects, clusters or a second phase.", "our tests": "We compared about 680 of our results with about 3 defects for each 100 sites, in PBEsol, with the dilute limit by another method and program, which they needn't match exactly. In hosts with ample carriers, about 530 defects with no spin gave a median of 0.99 times that limit, with four fifths between 0.78 and 1.22 times, and all between 0.3 and 2.5. Another 70 weak scatterers, whose limit is under 5 µΩ·cm, gave 0.8 to 2.3 times, and 34 that were run with spin 0.2 to 1.9. In semimetals and other hosts with few carriers, 46 gave 0.1 to 3.3 times. That leaves out the cases that we call unresolved and ten whose guests lay in another place, and no larger amount was compared. The functionals share these errors, so their spread is no bound on them.", "lab check": "This method narrowly passed its lab check on crystals. r²SCAN (or PBEsol, for three with moments) was off by a factor of 1.32 on average, where our limit for passing is 1.35, against the measured residual resistivities of 21 crystals with 2 to 26% of vacancies or solutes. It gave 0.6 to 1.3 times the measured value, but 3.5 times for one nitride whose perfect crystal is unstable. It put in the right order all ten pairs that differ only in amount, and whose measured values differ by over 20%. None had interstitials or exchanged atoms, and none was of NiAl, TiN, Ru, Mo, Rh or Ir.", "results": {"r²SCAN": {"the residual resistivity, in µΩ·cm": 17.4, "the same from each cell alone, µΩ·cm": [19.8, 17.0, 15.5], "the same from η of 0.2 to 0.6 eV, µΩ·cm": 19.3, "the same for the perfect crystal, which should give zero, µΩ·cm": 0.1, "states at the Fermi level, per eV and atom": 0.52, "the perfect crystal's states there": 0.4}, "PBEsol": {"the residual resistivity, in µΩ·cm": 16.3, "the same from each cell alone, µΩ·cm": [17.3, 17.2, 14.3], "the same from η of 0.2 to 0.6 eV, µΩ·cm": 17.9, "the same for the perfect crystal, which should give zero, µΩ·cm": 0.1, "states at the Fermi level, per eV and atom": 0.58, "the perfect crystal's states there": 0.44}, "LDA": {"the residual resistivity, in µΩ·cm": 15.1, "the same from each cell alone, µΩ·cm": [16.1, 15.7, 13.5], "the same from η of 0.2 to 0.6 eV, µΩ·cm": 16.6, "the same for the perfect crystal, which should give zero, µΩ·cm": 0.1, "states at the Fermi level, per eV and atom": 0.59, "the perfect crystal's states there": 0.45}}, "the methods' range, as % of their mean": 14, "the resistivity over the number of defects for each 100 of all the sites, µΩ·cm": {"r²SCAN": 5.8, "PBEsol": 5.4, "LDA": 5.0}, "each element's rough share of the states at the Fermi level within the atoms' spheres, in r²SCAN, %": {"W": 92, "Ir": 8}, "the relaxed cells, in PBEsol": {"density, g/cm³": 19.7, "the perfect crystal's density, g/cm³": 19.7, "swelling over the perfect crystal with as many sites, % by volume (unsure by 0.5 points or more)": -0.3, "the largest principal strain of any cell against the perfect crystal, at equal volumes, % (unsure by up to 2 points)": 0.1, "rms move of the atoms from their sites, Å": 0.03, "shortest and typical distance from an atom of the first element to the nearest of the second, Å": {"Ir–Ir": [2.91, 5.31], "Ir–W": [2.64, 2.73], "W–W": [2.65, 2.7]}}, "the first cell": {"vectors, Å": [[-3.138, -6.279, -12.56], [3.139, -12.558, 6.28], [-14.132, -1.569, 4.713]], "atoms, Å": [["W", -9.44, -18.87, -3.12], ["W", -7.85, -17.29, -4.72], ["W", -6.28, -15.7, -6.28], ["W", -6.26, -18.83, -3.11], ["W", -4.72, -17.27, -4.71], ["W", -3.14, -15.7, -6.28], ["W", -1.56, -14.13, -7.85], ["W", -1.57, -17.27, -4.71], ["W", -14.13, -14.13, -4.71], ["W", -12.56, -12.55, -6.28], ["W", -14.13, -17.27, -1.57], ["W", -12.55, -15.7, -3.14], ["W", -10.99, -14.13, -4.71], ["W", -9.43, -12.58, -6.29], ["W", -7.84, -10.99, -7.81], ["W", -6.29, -9.42, -9.42], ["W", -4.73, -7.84, -10.99], ["W", -12.56, -18.83, 0.01], ["W", -11.01, -17.28, -1.58], ["W", -9.41, -15.71, -3.1], ["W", -7.85, -14.11, -4.71], ["W", -6.26, -12.57, -6.3], ["W", -4.71, -10.99, -7.84], ["W", -3.14, -9.42, -9.42], ["W", -7.83, -17.29, -1.59], ["W", -6.28, -15.7, -3.14], ["W", -4.71, -14.13, -4.71], ["W", -3.14, -12.56, -6.28], ["W", -1.57, -10.99, -7.86], ["W", -4.7, -17.26, -1.56], ["W", -3.14, -15.7, -3.14], ["W", -1.56, -14.13, -4.71], ["W", 0.0, -15.7, -3.14], ["W", -15.7, -9.42, -6.28], ["W", -14.15, -7.81, -7.83], ["W", -14.12, -10.99, -4.71], ["W", -12.55, -9.4, -6.31], ["W", -10.98, -7.83, -7.89], ["W", -14.13, -14.13, -1.57], ["W", -12.57, -12.55, -3.15], ["W", -10.95, -10.99, -4.71], ["W", -9.44, -9.39, -6.3], ["W", -7.85, -7.85, -7.85], ["W", -6.28, -6.28, -9.42], ["W", -12.52, -15.7, 0.0], ["W", -11.02, -14.11, -1.58], ["W", -9.44, -12.58, -3.12], ["W", -6.26, -9.4, -6.3], ["W", -4.71, -7.84, -7.86], ["W", -3.14, -6.28, -9.42], ["W", -11.01, -17.28, 1.59], ["W", -7.84, -14.11, -1.6], ["W", -6.26, -12.57, -3.13], ["W", -4.75, -10.99, -4.69], ["W", -3.14, -9.42, -6.28], ["W", -15.7, -9.42, -3.14], ["W", -7.83, -17.28, 1.58], ["W", -6.32, -15.7, 0.0], ["W", -4.7, -14.13, -1.56], ["W", -3.14, -12.56, -3.14], ["W", -1.58, -10.99, -4.71], ["W", -3.15, -15.69, 0.0], ["W", -1.56, -14.13, -1.58], ["W", 0.0, -12.56, -3.14], ["W", 0.0, -15.7, 0.0], ["W", -14.13, -7.85, -4.71], ["W", -12.55, -6.24, -6.28], ["W", -14.13, -10.99, -1.57], ["W", -12.56, -9.42, -3.15], ["W", -10.99, -7.85, -4.73], ["W", -9.42, -6.28, -6.27], ["W", -12.56, -12.56, 0.0], ["W", -10.99, -10.99, -1.57], ["W", -9.44, -9.4, -3.12], ["W", -7.86, -7.88, -4.71], ["W", -6.28, -6.28, -6.28], ["W", -4.71, -4.71, -7.85], ["W", -12.55, -15.69, 3.14], ["W", -11.01, -14.11, 1.59], ["W", -9.42, -12.59, 0.0], ["W", -7.85, -10.98, -1.61], ["W", -6.26, -9.4, -3.12], ["W", -4.72, -7.85, -4.71], ["W", -3.14, -6.28, -6.28], ["W", -9.42, -15.7, 3.1], ["W", -7.83, -14.1, 1.6], ["W", -6.3, -12.58, -0.02], ["W", -4.72, -10.99, -1.53], ["W", -3.14, -9.42, -3.14], ["W", -1.58, -7.86, -4.71], ["W", -6.28, -15.7, 3.15], ["W", -4.71, -14.09, 1.59], ["W", -3.12, -12.57, -0.02], ["W", -1.57, -10.99, -1.57], ["W", -14.13, -10.99, 1.57], ["W", -1.58, -14.13, 1.57], ["W", 0.0, -12.56, 0.0], ["W", 1.57, -14.12, 1.56], ["W", -15.7, -6.28, -3.13], ["W", -14.13, -7.85, -1.57], ["W", -12.56, -6.28, -3.13], ["W", -12.56, -9.42, 0.0], ["W", -11.0, -7.84, -1.57], ["W", -9.41, -6.28, -3.13], ["W", -7.85, -4.71, -4.71], ["W", -12.57, -12.54, 3.15], ["W", -10.98, -10.99, 1.57], ["W", -9.41, -9.44, 0.0], ["W", -7.86, -7.84, -1.58], ["W", -6.28, -6.28, -3.14], ["W", -4.71, -4.71, -4.71], ["W", -10.99, -14.13, 4.71], ["W", -9.42, -12.55, 3.14], ["W", -7.81, -10.98, 1.56], ["W", -6.3, -9.4, -0.01], ["W", -4.71, -7.84, -1.56], ["W", -3.14, -6.28, -3.14], ["W", -1.57, -4.71, -4.71], ["W", -9.42, -15.7, 6.27], ["W", -7.86, -14.13, 4.72], ["W", -6.29, -12.57, 3.16], ["W", -3.12, -9.4, -0.02], ["W", -1.56, -7.84, -1.57], ["W", -4.71, -14.13, 4.75], ["W", -3.12, -12.57, 3.16], ["W", -1.61, -10.99, 1.57], ["W", 0.0, -9.42, 0.0], ["W", -1.57, -14.13, 4.72], ["W", 0.01, -12.56, 3.14], ["W", 1.55, -10.99, 1.57], ["W", -14.13, -4.71, -1.57], ["W", -14.15, -7.87, 1.55], ["W", -12.57, -6.29, 0.03], ["W", -11.0, -4.71, -1.58], ["W", -12.56, -9.38, 3.14], ["W", -10.97, -7.86, 1.55], ["W", -9.42, -6.28, 0.01], ["W", -7.85, -4.71, -1.57], ["W", -6.28, -3.14, -3.14], ["W", -10.99, -10.99, 4.71], ["W", -9.42, -9.41, 3.14], ["W", -7.85, -7.83, 1.57], ["W", -6.28, -6.28, 0.0], ["W", -4.69, -4.71, -1.57], ["W", -3.14, -3.14, -3.14], ["W", -10.97, -14.13, 7.86], ["W", -9.43, -12.56, 6.28], ["W", -7.86, -10.98, 4.7], ["W", -6.3, -9.4, 3.16], ["W", -4.71, -7.89, 1.57], ["W", -3.14, -6.28, 0.0], ["W", -1.53, -4.71, -1.57], ["W", -7.82, -14.12, 7.84], ["W", -6.32, -12.54, 6.27], ["W", -4.71, -10.99, 4.67], ["W", -3.12, -9.4, 3.16], ["W", -1.58, -7.86, 1.57], ["W", -0.02, -6.3, 0.02], ["W", -3.12, -12.54, 6.26], ["W", -1.56, -10.98, 4.7], ["W", 0.0, -9.42, 3.14], ["W", 0.0, -12.56, 6.28], ["W", 1.57, -10.99, 4.71], ["W", -14.15, -4.69, 1.55], ["W", -10.99, -4.7, 1.49], ["W", -9.42, -3.15, 0.03], ["W", -12.56, -9.42, 6.28], ["W", -10.98, -7.86, 4.73], ["W", -9.46, -6.24, 3.14], ["W", -7.84, -4.68, 1.56], ["W", -6.26, -3.17, -0.01], ["W", -10.99, -10.99, 7.85], ["W", -9.41, -9.42, 6.29], ["W", -7.86, -7.85, 4.71], ["W", -6.3, -6.27, 3.14], ["W", -4.72, -4.72, 1.59], ["W", -3.15, -3.14, 0.0], ["W", -1.55, -1.57, -1.57], ["W", -9.42, -12.58, 9.41], ["W", -7.85, -10.99, 7.85], ["W", -6.28, -9.42, 6.3], ["W", -4.72, -7.85, 4.71], ["W", -3.15, -6.27, 3.14], ["W", -1.58, -4.71, 1.57], ["W", -0.02, -3.12, 0.02], ["W", -1.56, -7.85, 4.71], ["W", 0.0, -6.28, 3.14], ["W", -12.52, -3.18, 3.14], ["W", -12.57, -6.29, 6.26], ["W", -11.0, -4.71, 4.77], ["W", -7.81, -4.73, 4.73], ["W", -6.31, -3.16, 3.15], ["W", -4.75, -1.57, 1.57], ["W", -14.13, -1.57, 4.71], ["Ir", -7.87, -10.99, -4.71], ["Ir", -9.41, -15.68, -0.01], ["Ir", -4.72, -11.0, 1.57], ["Ir", -12.55, -6.27, 3.15], ["Ir", -9.47, -3.21, 3.22], ["Ir", -7.8, -1.5, 1.53]]}, "run_times": ["relaxations with the learned potential PET-MAD, and not DFT, 4 runs (200 atoms): 16 to 24 s each on 4 vCPUs (AMD EPYC, Intel Xeon).", "PBEsol relaxation, in VASP, 4 runs (200 atoms): 775 to 3,206 s each on 32 vCPUs (AMD EPYC).", "r²SCAN single point with optical matrix elements, in VASP, 6 runs (200 atoms): 2,029 to 5,432 s each on 32 vCPUs (AMD EPYC, Intel Xeon).", "PBEsol single point with optical matrix elements, in VASP, 6 runs (200 atoms): 1,462 to 2,981 s each on 32 vCPUs (AMD EPYC, Intel Xeon).", "LDA single point with optical matrix elements, in VASP, 6 runs (200 atoms): 1,051 to 6,637 s each on 32 vCPUs (AMD EPYC, Intel Xeon)."]}